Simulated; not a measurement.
{"formula": "Fe4O5", "space_group": "Cmcm", "property": "magnetic order and moments", "units": {"net spin moment": "μB per formula unit", "spin moment of Fe": "μB", "spin moment of O": "μB"}, "notes": ["An atom's calculated moment is the spin within a sphere whose radius is about 0.4 of its shortest bond. That isn't what is measured: in an ionic crystal it leaves out part of the ion's spin, a tenth in one test. So no difference from a measured moment is worked out.", "The measured volume is a single paper's, mostly at room temperature, and other papers' can differ from it by 1 or 2%.", "A ground state's magnetic order is among collinear orders.", "A ground state's net spin moment is of the spins alone.", "A ground state's spin moment of Fe is of the spin within an atomic sphere.", "A ground state's spin moment of O is of the spin within an atomic sphere.", "A hybrid's magnetic order is among a few collinear orders from r²SCAN's search.", "The starting structure is a measured one from the Crystallography Open Database, with 18 atoms in the primitive cell.", "The ground states with a U are in r²SCAN+U (U = 2.5 eV on Fe) and PBE+U (U = 3.5 eV on Fe).", "Each ground state has the lowest of a few collinear magnetic orders, which needn't be the real crystal's.", "A method without structure_from relaxed the crystal itself. Its time sums all of its runs on this crystal, with any search of magnetic orders. A method with structure_from starts from that ground state, whose runs its time leaves out, and so does one with relaxed_again_from, which then relaxes the crystal by its own method. Runs on elements and free atoms, which many crystals share, are mostly left out too. Machines differ, so like runs' times can differ severalfold. K-points are counted before symmetry."], "notes_on_several_methods": [{"methods": ["LDA", "AM05", "BLYP", "PBE", "PBEsol", "revPBE", "RPBE", "BEEF-vdW", "optB86b-vdW", "optB88-vdW", "PBE+D3", "rev-vdW-DF2", "revPBE+D3", "rVV10", "vdW-DF-cx", "vdW-DF2", "vdW-DF3-opt2", "LAK", "MS2", "revTPSS", "r²SCAN", "r²SCAN+D3", "r²SCAN+D4", "r²SCAN+rVV10"], "note": "The ground state's runs didn't search the filling of the open d or f shell, so a state of lower energy, perhaps with a gap, may have been missed."}], "caution": "Some of these results are doubtful; see the notes after them.", "calculated": {"the local density approximation": [{"method": "LDA", "program": "our DFT code", "qualified_as": {"magnetic order": "undecided", "net spin moment": "in its own antiferromagnetic order"}, "values": {"magnetic order": "antiferromagnetic", "net spin moment": 0.0, "spin moment of Fe": 3.07, "spin moment of O": 0.04}, "volume_above_measured_percent": -12.5, "vCPU_hours": 7.9, "longest_run": "Our DFT code, LDA single point (36 atoms, 80 k-points, spin-polarised, light settings): 3.0 min on 16 vCPUs (AMD EPYC)"}], "GGAs": [{"method": "AM05", "program": "VASP 6.6.1", "qualified_as": {"net spin moment": "in its own antiferromagnetic order"}, "values": {"magnetic order": "antiferromagnetic", "net spin moment": 0.0, "spin moment of Fe": 3.34, "spin moment of O": 0.15}, "volume_above_measured_percent": -4.9}, {"method": "BLYP", "program": "our DFT code", "qualified_as": {"net spin moment": "in its own antiferromagnetic order"}, "values": {"magnetic order": "antiferromagnetic", "net spin moment": 0.0, "spin moment of Fe": 3.41, "spin moment of O": 0.16}, "volume_above_measured_percent": 3.4, "vCPU_hours": 7.2, "longest_run": "Our DFT code, BLYP relaxation (18 atoms, 216 k-points, spin-polarised, 11 steps): 1.7 min on 16 vCPUs (Intel Xeon)"}, {"method": "PBE", "program": "our DFT code", "qualified_as": {"net spin moment": "in its own antiferromagnetic order"}, "values": {"magnetic order": "antiferromagnetic", "net spin moment": 0.0, "spin moment of Fe": 3.41, "spin moment of O": 0.15}, "volume_above_measured_percent": -0.3, "vCPU_hours": 5.7, "longest_run": "Our DFT code, PBE relaxation (36 atoms, 112 k-points, spin-polarised, 7 steps): 71 s on 16 vCPUs (AMD EPYC)"}, {"method": "PBEsol", "program": "our DFT code", "qualified_as": {"net spin moment": "in its own antiferromagnetic order"}, "caution": "Some of these results are doubtful; see the notes after them.", "values": {"magnetic order": "antiferromagnetic", "net spin moment": 0.0, "spin moment of Fe": 3.33, "spin moment of O": 0.15}, "volume_above_measured_percent": -5.0, "vCPU_hours": 4.6, "longest_run": "Our DFT code, PBEsol relaxation (18 atoms, 324 k-points, spin-polarised, 7 steps): 1.8 min on 16 vCPUs (AMD EPYC)"}, {"method": "revPBE", "program": "our DFT code", "qualified_as": {"magnetic order": "undecided", "net spin moment": "in its own antiferromagnetic order"}, "caution": "Some of these results are doubtful; see the notes after them.", "values": {"magnetic order": "antiferromagnetic", "net spin moment": 0.0, "spin moment of Fe": 3.46, "spin moment of O": 0.16}, "volume_above_measured_percent": 2.2, "vCPU_hours": 5.9, "longest_run": "Our DFT code, revPBE relaxation (18 atoms, 216 k-points, spin-polarised, 8 steps): 1.8 min on 16 vCPUs (Intel Xeon)"}, {"method": "RPBE", "program": "our DFT code", "qualified_as": {"magnetic order": "undecided", "net spin moment": "in its own antiferromagnetic order"}, "values": {"magnetic order": "antiferromagnetic", "net spin moment": 0.0, "spin moment of Fe": 3.48, "spin moment of O": 0.16}, "volume_above_measured_percent": 3.1, "vCPU_hours": 5.9, "longest_run": "Our DFT code, RPBE relaxation (36 atoms, 108 k-points, spin-polarised, 7 steps): 2.7 min on 16 vCPUs (AMD EPYC)"}], "GGAs with dispersion forces": [{"method": "BEEF-vdW", "program": "VASP 6.6.1", "qualified_as": {"magnetic order": "undecided", "net spin moment": "in its own antiferromagnetic order"}, "values": {"magnetic order": "antiferromagnetic", "net spin moment": 0.0, "spin moment of Fe": 3.5, "spin moment of O": 0.17}, "volume_above_measured_percent": 1.9}, {"method": "optB86b-vdW", "program": "VASP 6.6.1", "qualified_as": {"magnetic order": "undecided"}, "values": {"magnetic order": "ferrimagnetic", "net spin moment": 4.17, "spin moment of Fe": 3.44, "spin moment of O": 0.2}, "volume_above_measured_percent": -2.6}, {"method": "optB88-vdW", "program": "VASP 6.6.1", "qualified_as": {"net spin moment": "in its own antiferromagnetic order"}, "caution": "Some of these results are doubtful; see the notes after them.", "values": {"magnetic order": "antiferromagnetic", "net spin moment": 0.0, "spin moment of Fe": 3.39, "spin moment of O": 0.15}, "volume_above_measured_percent": -1.5}, {"method": "PBE+D3", "program": "our DFT code", "qualified_as": {"net spin moment": "in its own antiferromagnetic order"}, "caution": "Some of these results are doubtful; see the notes after them.", "values": {"magnetic order": "antiferromagnetic", "net spin moment": 0.0, "spin moment of Fe": 3.41, "spin moment of O": 0.13}, "volume_above_measured_percent": 0.4, "vCPU_hours": 4.5, "longest_run": "Our DFT code, PBE+D3 single point with band energies (18 atoms, 480 k-points, bands at 341 k-points, spin-polarised): 1.8 min on 16 vCPUs (AMD EPYC)", "notes_on_the_results": {"notes": ["D3's coefficients change steeply with this crystal's size, which may have given it a false cell, energy, modulus or magnetic order."]}}, {"method": "rev-vdW-DF2", "program": "VASP 6.6.1", "qualified_as": {"magnetic order": "undecided"}, "values": {"magnetic order": "ferrimagnetic", "net spin moment": 4.16, "spin moment of Fe": 3.43, "spin moment of O": 0.2}, "volume_above_measured_percent": -2.4}, {"method": "revPBE+D3", "program": "our DFT code", "qualified_as": {"net spin moment": "in its own antiferromagnetic order"}, "caution": "Some of these results are doubtful; see the notes after them.", "values": {"magnetic order": "antiferromagnetic", "net spin moment": 0.0, "spin moment of Fe": 3.44, "spin moment of O": 0.14}, "volume_above_measured_percent": 0.8, "vCPU_hours": 4.9, "longest_run": "Our DFT code, revPBE+D3 single point (18 atoms, 120 k-points, spin-polarised, light settings): 70 s on 4 vCPUs (Intel Xeon)", "notes_on_the_results": {"notes": ["D3's coefficients change steeply with this crystal's size, which may have given it a false cell, energy, modulus or magnetic order."]}}, {"method": "rVV10", "program": "VASP 6.6.1", "qualified_as": {"net spin moment": "in its own antiferromagnetic order"}, "values": {"magnetic order": "antiferromagnetic", "net spin moment": 0.0, "spin moment of Fe": 3.38, "spin moment of O": 0.15}, "volume_above_measured_percent": 0.9}, {"method": "vdW-DF-cx", "program": "VASP 6.6.1", "qualified_as": {"magnetic order": "its energy against the other sort of order wasn't established", "net spin moment": "in its own antiferromagnetic order"}, "caution": "Some of these results are doubtful; see the notes after them.", "values": {"magnetic order": "antiferromagnetic", "net spin moment": 0.0, "spin moment of Fe": 3.38, "spin moment of O": 0.16}, "volume_above_measured_percent": -3.9}, {"method": "vdW-DF2", "program": "VASP 6.6.1", "qualified_as": {"net spin moment": "in its own antiferromagnetic order"}, "values": {"magnetic order": "antiferromagnetic", "net spin moment": 0.0, "spin moment of Fe": 3.42, "spin moment of O": 0.15}, "volume_above_measured_percent": 5.9}, {"method": "vdW-DF3-opt2", "program": "VASP 6.6.1", "values": {"magnetic order": "ferrimagnetic", "net spin moment": 0.23, "spin moment of Fe": 3.37, "spin moment of O": 0.07}, "volume_above_measured_percent": -3.2}], "meta-GGAs": [{"method": "LAK", "program": "VASP 6.6.1", "qualified_as": {"magnetic order": "undecided"}, "values": {"magnetic order": "ferrimagnetic", "net spin moment": 4.42, "spin moment of Fe": 3.77, "spin moment of O": 0.21}, "volume_above_measured_percent": 1.5}, {"method": "revTPSS", "program": "VASP 6.6.1", "qualified_as": {"magnetic order": "undecided"}, "values": {"magnetic order": "ferrimagnetic", "net spin moment": 4.23, "spin moment of Fe": 3.53, "spin moment of O": 0.18}, "volume_above_measured_percent": -2.3}, {"method": "r²SCAN", "program": "our DFT code", "qualified_as": {"magnetic order": "undecided"}, "notes": ["In our tests r²SCAN made most magnetic metals' net moments too large, a few by over half. A weak moment can be several times too large, and even a large one may not be real."], "values": {"magnetic order": "ferrimagnetic", "net spin moment": 4.37, "spin moment of Fe": 3.68, "spin moment of O": 0.2}, "volume_above_measured_percent": -1.8, "vCPU_hours": 4.9, "H100_GPU_hours": 0.008, "longest_run": "Our DFT code, r²SCAN single point (36 atoms, 288 k-points, spin-polarised): 14 min on 4 vCPUs (AMD EPYC 7R43)"}, {"method": "r²SCAN", "program": "VASP 6.6.1", "qualified_as": {"magnetic order": "undecided"}, "notes": ["In our tests r²SCAN made most magnetic metals' net moments too large, a few by over half. A weak moment can be several times too large, and even a large one may not be real."], "values": {"magnetic order": "ferrimagnetic", "net spin moment": 4.4, "spin moment of Fe": 3.68, "spin moment of O": 0.2}, "volume_above_measured_percent": -1.9}, {"method": "r²SCAN+D3", "program": "our DFT code", "qualified_as": {"magnetic order": "undecided"}, "notes": ["In our tests, without D3, r²SCAN made most magnetic metals' net moments too large, a few by over half. A weak moment can be several times too large, and even a large one may not be real."], "values": {"magnetic order": "ferrimagnetic", "net spin moment": 4.37, "spin moment of Fe": 3.67, "spin moment of O": 0.2}, "volume_above_measured_percent": -2.5, "vCPU_hours": 7.4, "longest_run": "Our DFT code, r²SCAN+D3 single point (18 atoms, 576 k-points, spin-polarised): 2.3 min on 16 vCPUs (Intel Xeon)"}, {"method": "r²SCAN+D4", "program": "our DFT code", "qualified_as": {"magnetic order": "undecided", "net spin moment": "in its own antiferromagnetic order"}, "notes": ["In our tests, without D4, r²SCAN made most magnetic metals' net moments too large, a few by over half. A weak moment can be several times too large, and even a large one may not be real."], "values": {"magnetic order": "antiferromagnetic", "net spin moment": 0.0, "spin moment of Fe": 3.65, "spin moment of O": 0.34}, "volume_above_measured_percent": -1.0, "vCPU_hours": 7.9, "longest_run": "Our DFT code, r²SCAN+D4 single point with band energies (36 atoms, 288 k-points, bands at 147 k-points, spin-polarised): 3.2 min on 16 vCPUs (AMD EPYC)"}, {"method": "r²SCAN+rVV10", "program": "our DFT code", "qualified_as": {"magnetic order": "undecided", "net spin moment": "in its own antiferromagnetic order"}, "notes": ["In our tests, without rVV10, r²SCAN made most magnetic metals' net moments too large, a few by over half. A weak moment can be several times too large, and even a large one may not be real."], "values": {"magnetic order": "antiferromagnetic", "net spin moment": 0.0, "spin moment of Fe": 3.62, "spin moment of O": 0.18}, "volume_above_measured_percent": -2.8, "vCPU_hours": 7.3, "longest_run": "Our DFT code, r²SCAN+rVV10 single point with band energies (18 atoms, 576 k-points, bands at 341 k-points, spin-polarised): 2.8 min on 16 vCPUs (Intel Xeon)"}], "functionals with a Hubbard U": [{"method": "PBE+U", "program": "our DFT code", "qualified_as": {"net spin moment": "in its own antiferromagnetic order"}, "values": {"magnetic order": "antiferromagnetic", "net spin moment": 0.0, "spin moment of Fe": 3.87, "spin moment of O": 0.06}, "volume_above_measured_percent": 4.6, "vCPU_hours": 13, "longest_run": "Our DFT code, PBE+U search for the lowest filling of the orbitals (18 atoms, 20 k-points, spin-polarised, light settings): 20 min on 4 vCPUs (Intel Xeon)"}, {"method": "r²SCAN+U", "program": "our DFT code", "qualified_as": {"net spin moment": "in its own antiferromagnetic order"}, "values": {"magnetic order": "antiferromagnetic", "net spin moment": 0.0, "spin moment of Fe": 3.96, "spin moment of O": 0.07}, "volume_above_measured_percent": 1.0, "vCPU_hours": 9.1, "H100_GPU_hours": 0.011, "longest_run": "Our DFT code, r²SCAN+U relaxation (18 atoms, 216 k-points, spin-polarised, 7 steps): 11 min on 4 vCPUs (AMD EPYC 7R13)"}], "hybrid functionals": [{"method": "B3LYP", "program": "our DFT code", "qualified_as": {"magnetic order": "undecided"}, "values": {"magnetic order": "ferrimagnetic", "net spin moment": 4.75, "spin moment of Fe": 3.86, "spin moment of O": 0.21}, "volume_above_measured_percent": 2.0, "vCPU_hours": 89, "H100_GPU_hours": 0.027, "longest_run": "Our DFT code, B3LYP relaxation (18 atoms, 96 k-points, spin-polarised, 8 steps): 82 min on 16 vCPUs (Intel Xeon)"}, {"method": "HSE06", "program": "our DFT code", "qualified_as": {"magnetic order": "undecided"}, "values": {"magnetic order": "ferrimagnetic", "net spin moment": 4.58, "spin moment of Fe": 3.89, "spin moment of O": 0.2}, "volume_above_measured_percent": -0.5, "vCPU_hours": 111, "H100_GPU_hours": 0.027, "longest_run": "Our DFT code, HSE06 relaxation (18 atoms, 96 k-points, spin-polarised, 12 steps): 2.7 h on 16 vCPUs (AMD EPYC)"}, {"method": "HSE06+D3", "program": "our DFT code", "qualified_as": {"magnetic order": "undecided", "net spin moment": "in its own antiferromagnetic order"}, "caution": "Some of these results are doubtful; see the notes after them.", "values": {"magnetic order": "antiferromagnetic", "net spin moment": 0.0, "spin moment of Fe": 3.88, "spin moment of O": 0.2}, "volume_above_measured_percent": -2.4, "vCPU_hours": 140, "longest_run": "Our DFT code, HSE06+D3 relaxation (18 atoms, 96 k-points, spin-polarised, 11 steps): 4.3 h on 16 vCPUs (Intel Xeon)", "notes_on_the_results": {"notes": ["D3's coefficients change steeply with this crystal's size, which may have given it a false cell, energy, modulus or magnetic order."]}}, {"method": "HSEsol", "program": "our DFT code", "qualified_as": {"magnetic order": "undecided"}, "values": {"magnetic order": "ferrimagnetic", "net spin moment": 4.58, "spin moment of Fe": 3.8, "spin moment of O": 0.2}, "volume_above_measured_percent": -3.7, "vCPU_hours": 66, "H100_GPU_hours": 0.027, "longest_run": "Our DFT code, HSEsol relaxation (18 atoms, 96 k-points, spin-polarised, 6 steps): 52 min on 16 vCPUs (AMD EPYC)"}, {"method": "PBE0", "program": "our DFT code", "qualified_as": {"magnetic order": "undecided"}, "values": {"magnetic order": "ferrimagnetic", "net spin moment": 4.75, "spin moment of Fe": 3.9, "spin moment of O": 0.19}, "volume_above_measured_percent": -0.6, "vCPU_hours": 72, "H100_GPU_hours": 0.027, "longest_run": "Our DFT code, PBE0 relaxation (18 atoms, 96 k-points, spin-polarised, 10 steps): 64 min on 16 vCPUs (AMD EPYC)"}, {"method": "r²SCAN0", "program": "our DFT code", "qualified_as": {"magnetic order": "undecided"}, "values": {"magnetic order": "ferrimagnetic", "net spin moment": 4.58, "spin moment of Fe": 3.98, "spin moment of O": 0.19}, "volume_above_measured_percent": -1.6, "vCPU_hours": 101, "H100_GPU_hours": 0.027, "longest_run": "Our DFT code, r²SCAN0 relaxation (18 atoms, 96 k-points, spin-polarised, 11 steps): 1.9 h on 16 vCPUs (Intel Xeon)"}, {"method": "r²SCANh", "program": "our DFT code", "qualified_as": {"magnetic order": "undecided"}, "values": {"magnetic order": "ferrimagnetic", "net spin moment": 4.58, "spin moment of Fe": 3.78, "spin moment of O": 0.2}, "volume_above_measured_percent": -1.9, "vCPU_hours": 79, "H100_GPU_hours": 0.027, "longest_run": "Our DFT code, r²SCANh relaxation (18 atoms, 96 k-points, spin-polarised, 10 steps): 1.7 h on 16 vCPUs (Intel Xeon)"}]}, "without_a_value": [{"methods": ["SCAN in VASP"], "why": "Our set-up doesn't run it."}, {"methods": ["OFR2 in VASP"], "why": "Our set-up doesn't run it."}], "notes_on_the_results": {"notes_on_several_methods": [{"methods": ["AM05", "BLYP", "PBE", "PBEsol", "revPBE", "RPBE", "BEEF-vdW", "optB88-vdW", "PBE+D3", "revPBE+D3", "rVV10", "vdW-DF-cx", "vdW-DF2", "r²SCAN+D4", "r²SCAN+rVV10"], "note": "Its relaxed structure has space group Cmc2_1."}, {"methods": ["PBEsol", "revPBE", "optB88-vdW", "PBE+D3", "revPBE+D3", "vdW-DF-cx"], "note": "By our own fit to the orders' energies, the couplings compete. So a non-collinear order, which this search leaves out, may be lower on the undistorted crystal, although this order's distortion can make up for that."}]}}